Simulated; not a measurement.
{"formula": "NbPdTe2", "space_group": "P2_1/c", "property": "electric field gradients and quadrupole couplings", "method": {"name": "r²SCAN+rVV10", "program": "our DFT code", "known_error": "In our tests on 74 crystals, 83 quadrupole couplings of various elements lay typically 10% from the measured ones, and within 25% four times in five, though small ones can be far off."}, "notes": ["The gradients are for atoms at rest. Vzz is the tensor's principal value of largest size. A coupling is the size of eQVzz/h, for the isotope's tabulated quadrupole moment Q (Stone, IAEA, INDC(NDS)-0833, 2021). A site's number counts its element's sites in the structure's order.", "Spin–orbit coupling is left out, which can move the gradients at and beside Te. In our tests it moved some heavy elements' by next to nothing, and Bi's in Bi₂Se₃ by over half.", "The gradient at Pd is what is left of large parts that cancel. In our repeats of gradients over 0.3 × 10²¹ V/m² that passed our other checks, our DFT code's and VASP's sizes differed by over a quarter at 3 of 36 sites of Pd and 12 of 55 of Pt."], "caution": "Some of these results are doubtful; see the notes after them.", "values": {"sites": {"Pd": {"Vzz_1e21_V_per_m2": 5.1, "asymmetry": 0.42, "isotope": "105Pd", "quadrupole_coupling_size_MHz": 81.4, "highest_NQR_line_MHz": 23.6}, "Nb": {"Vzz_1e21_V_per_m2": 4.69, "asymmetry": 0.61, "Vzz_axis": "at 39° to its shortest bond (to Te)", "isotope": "93Nb", "quadrupole_coupling_size_MHz": 36.3, "highest_NQR_line_MHz": 5.86}, "Te1": {"Vzz_1e21_V_per_m2": 25.4, "asymmetry": 0.37}, "Te2": {"Vzz_1e21_V_per_m2": -18.3, "asymmetry": 0.94}}}, "structure": {"cell": {"a": 8.364, "b": 6.389, "c": 8.36, "beta": 118.51}, "sites": [["Pd", "4e", 0.1292, 0.1443, 0.0591], ["Nb", "4e", 0.0224, 0.5199, 0.8093], ["Te", "4e", 0.2238, 0.7311, 0.1398], ["Te", "4e", 0.326, 0.2406, 0.4071]], "relaxed_in": "r²SCAN+rVV10", "starting_structure": "a calculated one from the Alexandria database"}, "ground_state": {"method": "r²SCAN+rVV10", "program": "our DFT code", "energy_above_hull_meV_per_atom": 26, "magnetic_order": "none"}, "notes_on_the_results": {"notes": ["By Löwdin's projections, Nb's d orbitals hold 4.30 electrons, and dxy + dx²−y² − (dxz + dyz)/2 − dz² is +0.04, with z along the axis of Vzz. These counts move charge from anions to cations, so they compare only between sites with like neighbours, and to about 0.03 electron. A positive imbalance makes Vzz more positive, but uneven p orbitals, which aren't counted, often outweigh it.", "At Pd, Te1 and Te2, a coarser mesh of k-points may change the gradient by up to a quarter, or by 0.04 × 10²¹ V/m² where it is small.", "Where the asymmetry is near 1, Vzz's sign and axis say little."]}, "run_times": {"this_property": ["Our DFT code, r²SCAN+rVV10 single point with electric field gradients, 2 runs (16 atoms): 28 s (240 k-points) and 44 s (504 k-points) on 16 vCPUs (AMD EPYC).", "Our DFT code, r²SCAN+rVV10 single point (16 atoms, 240 k-points): 30 s on 16 vCPUs (AMD EPYC).", "Together these used 27 vCPU-minutes."]}}